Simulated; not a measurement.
{"material": "amorphous TiZrO₄ on InAlAs₂", "family": "amorphous insulators on silicon, germanium and other cubic channels", "design": {"channel": "InAlAs2", "host": "Ti", "guest": "Zr", "share": 0.5, "nitrogen": 0}, "what": "one cell of amorphous TiZrO₄", "formula": "Ti17Zr17O68", "method": "Quenched from the melt with the learned potential PET-MAD, which also gave the vibrations, and relaxed with its cell in r²SCAN (our DFT code). The gap with vibrations is from one snapshot, so its difference from the gap at rest is noisy. A gap is at Γ. It passes over one filled level for every 20 anions, and up to as many empty ones that are spread over fewer than ten atoms. The optical permittivity is from r²SCAN in VASP.", "check_against_measurements": {"summary": "This method failed its check, against internal photoemission from one group on 12 channels and photoemission from seven groups on silicon. Between channels, a change in the insulator's conduction edge over the channel's valence edge was 0.68 eV off (root mean square), where 0.5 was allowed and predicting no change gives 0.70. A change of insulator was 0.69 eV off for electrons, against 0.64, and 0.87 for holes, against 0.92. Without silica, both were about twice as far off as predicting no change. Against internal photoemission, the conduction edges of insulators other than silica lay 0.5 eV too low on silicon, on average, and 0.5 eV too high on germanium. Barriers for holes were 0.7 eV too high on average, and Al₂O₃'s and HfO₂'s on silicon 0.9 to 2.3 eV too high. Nine of the alloy channels weren't compared, SiGe among them. The channel's gap, which the barrier for electrons subtracts, is unchecked, as are the density, the permittivity and the bonds.", "properties": {}}, "caveats": ["By our own rule, a cell is partly crystallised if its cations' strongest Bragg peak is over half a perfect crystal's. Glassy ones have 0.15 to 0.4 of it, and some lie between.", "The hybrid's gaps of these glasses can miss those of real films by about 2 eV either way. Silica's is 9.9 eV against a measured 8.9 (Afanas'ev and Stesmans, 2000)."], "quench_ps": 14.1, "partly_crystallised": false, "density_g_cm3": 4.428, "optical_permittivity_zz": 4.793, "gap_ev": {"r2scan": 3.566, "hse06": 4.782, "dielectric_dependent_pbe0": 5.147, "dielectric_dependent_pbe0_with_vibrations": 4.711}, "cations": {"Ti": {"anions_around": 5.588, "median_bond_angstrom": 1.933}, "Zr": {"anions_around": 6.412, "median_bond_angstrom": 2.129}}, "largest_force_left_ev_angstrom": 0.03, "structure_from_learned_potential": {"lattice_angstrom": [[10.881, 0.0, 0.0], [0.0, 10.881, 0.0], [0.0, 0.0, 10.881]], "sites_fractional": [["O", 0.297, 0.3959, 0.5575], ["O", 0.1512, 0.4203, 0.2744], ["O", 0.7409, 0.7492, 0.0744], ["O", 0.8736, 0.404, 0.3374], ["Zr", 0.4236, 0.3722, 0.7037], ["Zr", 0.2468, 0.5801, 0.223], ["O", 0.4064, 0.9936, 0.8006], ["Zr", 0.714, 0.1611, 0.1591], ["O", 0.4063, 0.3469, 0.3541], ["O", 0.9827, 0.7366, 0.0179], ["Ti", 0.9568, 0.0793, 0.3082], ["O", 0.0821, 0.9706, 0.3308], ["Zr", 0.9908, 0.3579, 0.2011], ["O", 0.1192, 0.9478, 0.7881], ["O", 0.6386, 0.3221, 0.1659], ["Ti", 0.8423, 0.5487, 0.4088], ["Ti", 0.4449, 0.5146, 0.438], ["Zr", 0.1602, 0.7983, 0.6462], ["O", 0.9894, 0.4702, 0.7933], ["Ti", 0.5223, 0.04, 0.6145], ["O", 0.2474, 0.3732, 0.7808], ["Zr", 0.0503, 0.1631, 0.9402], ["O", 0.2525, 0.1623, 0.9014], ["Ti", 0.4822, 0.3712, 0.2035], ["O", 0.998, 0.8446, 0.5484], ["O", 0.5515, 0.106, 0.2584], ["O", 0.9154, 0.0827, 0.474], ["O", 0.3866, 0.5301, 0.8625], ["O", 0.8328, 0.6198, 0.868], ["O", 0.4124, 0.1862, 0.6551], ["O", 0.3571, 0.4551, 0.1164], ["O", 0.9456, 0.5197, 0.0916], ["O", 0.1168, 0.7042, 0.2308], ["Ti", 0.8771, 0.7076, 0.1565], ["O", 0.1769, 0.5443, 0.9779], ["O", 0.9117, 0.829, 0.2612], ["O", 0.5329, 0.8653, 0.6457], ["O", 0.6511, 0.1046, 0.0003], ["O", 0.4337, 0.7499, 0.9552], ["O", 0.7663, 0.6249, 0.2779], ["Zr", 0.2839, 0.3583, 0.969], ["Zr", 0.9501, 0.2062, 0.6082], ["Ti", 0.7604, 0.0594, 0.8495], ["Ti", 0.4834, 0.8395, 0.8127], ["O", 0.5095, 0.5056, 0.5997], ["O", 0.7712, 0.0406, 0.295], ["O", 0.4572, 0.9982, 0.4525], ["Zr", 0.8337, 0.9258, 0.5685], ["O", 0.2044, 0.8061, 0.4466], ["Ti", 0.3973, 0.0896, 0.1977], ["Zr", 0.2593, 0.9863, 0.4256], ["O", 0.7778, 0.8005, 0.6954], ["O", 0.2868, 0.1479, 0.3148], ["O", 0.3183, 0.9333, 0.2411], ["O", 0.7071, 0.8349, 0.4632], ["O", 0.5855, 0.5652, 0.0552], ["O", 0.064, 0.0051, 0.0299], ["O", 0.5975, 0.6848, 0.7875], ["Zr", 0.6232, 0.7075, 0.5844], ["Ti", 0.2741, 0.6785, 0.8931], ["O", 0.1847, 0.1423, 0.5322], ["O", 0.6347, 0.8986, 0.8793], ["O", 0.4511, 0.3043, 0.8825], ["Ti", 0.3545, 0.8436, 0.1026], ["O", 0.1057, 0.3075, 0.0391], ["O", 0.8216, 0.3206, 0.6548], ["O", 0.0539, 0.3516, 0.5327], ["O", 0.6348, 0.4425, 0.8124], ["Ti", 0.7646, 0.7829, 0.87], ["Zr", 0.131, 0.4555, 0.6605], ["O", 0.901, 0.191, 0.1601], ["O", 0.0519, 0.2167, 0.3245], ["O", 0.9765, 0.6341, 0.4141], ["O", 0.3036, 0.58, 0.3925], ["O", 0.1062, 0.7124, 0.8279], ["O", 0.3951, 0.699, 0.1826], ["Zr", 0.2158, 0.2937, 0.4126], ["O", 0.6146, 0.1123, 0.7699], ["O", 0.8493, 0.0581, 0.7001], ["Ti", 0.0045, 0.5808, 0.9408], ["O", 0.3993, 0.228, 0.0972], ["Zr", 0.5942, 0.6759, 0.2099], ["O", 0.2758, 0.9469, 0.6107], ["O", 0.7677, 0.5692, 0.5714], ["O", 0.8735, 0.909, 0.8939], ["O", 0.8661, 0.1724, 0.9099], ["O", 0.2192, 0.8101, 0.0078], ["Zr", 0.2388, 0.0964, 0.7172], ["Ti", 0.0578, 0.8726, 0.9318], ["Zr", 0.4816, 0.1246, 0.9158], ["Ti", 0.0528, 0.787, 0.3642], ["O", 0.1575, 0.6191, 0.6094], ["Ti", 0.6185, 0.9679, 0.3649], ["O", 0.5402, 0.5081, 0.2867], ["O", 0.3275, 0.7515, 0.7509], ["O", 0.535, 0.6695, 0.4304], ["O", 0.4257, 0.9929, 0.049], ["O", 0.5778, 0.859, 0.2503], ["Ti", 0.5488, 0.5618, 0.8986], ["O", 0.6631, 0.0531, 0.5347], ["Zr", 0.798, 0.4801, 0.736], ["O", 0.0693, 0.1907, 0.7493]]}, "structure_after_r2scan": {"lattice_angstrom": [[10.751, 0.194, 0.176], [0.194, 11.156, 0.066], [0.176, 0.066, 10.801]], "sites_fractional": [["O", 0.2855, 0.3857, 0.5571], ["O", 0.1562, 0.4253, 0.2798], ["O", 0.7384, 0.7512, 0.0837], ["O", 0.8733, 0.4108, 0.3406], ["Zr", 0.4134, 0.3469, 0.6937], ["Zr", 0.2592, 0.5785, 0.2337], ["O", 0.3902, 0.9809, 0.8052], ["Zr", 0.7325, 0.1599, 0.1242], ["O", 0.4118, 0.3435, 0.3511], ["O", 0.9807, 0.7412, 0.0193], ["Ti", 0.9584, 0.093, 0.3086], ["O", 0.0759, 0.9762, 0.331], ["Zr", 0.9968, 0.3697, 0.2029], ["O", 0.1113, 0.9349, 0.7796], ["O", 0.6459, 0.3129, 0.1478], ["Ti", 0.8511, 0.5524, 0.4127], ["Ti", 0.4632, 0.5037, 0.4376], ["Zr", 0.1648, 0.7946, 0.6392], ["O", 0.9906, 0.4746, 0.8032], ["Ti", 0.516, 0.0357, 0.6058], ["O", 0.2417, 0.3827, 0.7865], ["Zr", 0.0349, 0.1722, 0.9608], ["O", 0.2508, 0.1595, 0.8994], ["Ti", 0.4911, 0.3693, 0.2017], ["O", 0.9982, 0.8466, 0.5436], ["O", 0.56, 0.1027, 0.2409], ["O", 0.9084, 0.0955, 0.4745], ["O", 0.3864, 0.5307, 0.8703], ["O", 0.8343, 0.6282, 0.8695], ["O", 0.3967, 0.17, 0.652], ["O", 0.3654, 0.4537, 0.1165], ["O", 0.947, 0.5317, 0.0997], ["O", 0.1409, 0.7149, 0.2299], ["Ti", 0.8775, 0.7058, 0.1598], ["O", 0.1782, 0.5504, 0.9865], ["O", 0.9173, 0.823, 0.2615], ["O", 0.5327, 0.8695, 0.6399], ["O", 0.6296, 0.0951, 0.9917], ["O", 0.4299, 0.7451, 0.9521], ["O", 0.7675, 0.6304, 0.2884], ["Zr", 0.2871, 0.3638, 0.9703], ["Zr", 0.9538, 0.2087, 0.6128], ["Ti", 0.7443, 0.0488, 0.8507], ["Ti", 0.4748, 0.834, 0.8072], ["O", 0.5221, 0.4473, 0.5879], ["O", 0.7862, 0.0497, 0.2724], ["O", 0.4578, 0.001, 0.4416], ["Zr", 0.8366, 0.9389, 0.5672], ["O", 0.2083, 0.8102, 0.4444], ["Ti", 0.3997, 0.0886, 0.1954], ["Zr", 0.2539, 0.9882, 0.4258], ["O", 0.7834, 0.8119, 0.696], ["O", 0.2897, 0.1477, 0.3221], ["O", 0.3125, 0.9376, 0.2424], ["O", 0.722, 0.8429, 0.4604], ["O", 0.5885, 0.578, 0.0561], ["O", 0.0598, 0.0074, 0.0246], ["O", 0.5974, 0.6829, 0.7737], ["Zr", 0.6427, 0.7241, 0.5784], ["Ti", 0.2734, 0.675, 0.8947], ["O", 0.1647, 0.1408, 0.5423], ["O", 0.6262, 0.8907, 0.8774], ["O", 0.4492, 0.2972, 0.8734], ["Ti", 0.3431, 0.8442, 0.1064], ["O", 0.1096, 0.3174, 0.0389], ["O", 0.8285, 0.3259, 0.6718], ["O", 0.0473, 0.3572, 0.5379], ["O", 0.647, 0.4493, 0.8377], ["Ti", 0.7646, 0.7853, 0.8688], ["Zr", 0.1286, 0.4599, 0.6593], ["O", 0.9208, 0.2072, 0.1475], ["O", 0.053, 0.2268, 0.3258], ["O", 0.9882, 0.6333, 0.4042], ["O", 0.3168, 0.5748, 0.4011], ["O", 0.1053, 0.7071, 0.8302], ["O", 0.3991, 0.7046, 0.1862], ["Zr", 0.2118, 0.2929, 0.4137], ["O", 0.5996, 0.0968, 0.7618], ["O", 0.8447, 0.0643, 0.7048], ["Ti", 0.0085, 0.588, 0.94], ["O", 0.3936, 0.2236, 0.0947], ["Zr", 0.5966, 0.678, 0.2122], ["O", 0.278, 0.9452, 0.6069], ["O", 0.7781, 0.5757, 0.5769], ["O", 0.866, 0.9097, 0.8985], ["O", 0.8429, 0.1545, 0.9391], ["O", 0.2146, 0.8139, 0.0024], ["Zr", 0.2229, 0.083, 0.724], ["Ti", 0.0537, 0.8738, 0.9327], ["Zr", 0.4595, 0.117, 0.9104], ["Ti", 0.0543, 0.7881, 0.3614], ["O", 0.152, 0.6204, 0.6069], ["Ti", 0.622, 0.9782, 0.3533], ["O", 0.5511, 0.5019, 0.2813], ["O", 0.3287, 0.7462, 0.7461], ["O", 0.5472, 0.6533, 0.4453], ["O", 0.4171, 0.9873, 0.0501], ["O", 0.5821, 0.8574, 0.2606], ["Ti", 0.5476, 0.5708, 0.9005], ["O", 0.6608, 0.0529, 0.5221], ["Zr", 0.7994, 0.4853, 0.7441], ["O", 0.0535, 0.1841, 0.7688]]}, "run_times": ["r²SCAN and HSE06 on the channel's crystal in our DFT code (8 atoms): 322 s on 16 vCPUs (Intel Xeon).", "melt, quench and vibrations of the glass with PET-MAD, 6 runs (102 atoms): 2,194 to 2,391 s each on 4 vCPUs (AMD EPYC).", "r²SCAN relaxation of the glass in our DFT code, 6 runs (102 atoms): 197 to 499 s each on 16 vCPUs (AMD EPYC, Intel Xeon).", "levels of the glass in our DFT code, once with HSE06 and twice with dielectric-dependent PBE0, 6 runs (102 atoms): 235 to 351 s each on 16 vCPUs (AMD EPYC, Intel Xeon).", "melt and quench of the insulator on the channel with PET-MAD, 10 runs (238 atoms): 1,119 to 3,636 s each on 16 vCPUs (AMD EPYC).", "r²SCAN relaxation of the stack in our DFT code, 10 runs (238 atoms): 207 to 427 s each on 16 vCPUs (AMD EPYC, Intel Xeon)."]}